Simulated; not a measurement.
{"formula": "VPd4Al", "space_group": "P4/mmm", "property": "plasma frequency and Fermi velocity", "method": {"name": "r²SCAN", "program": "The DFT code and BoltzTraP2 26.3.1", "known_error": "In our tests on 28 metals, its plasma frequencies missed the measured ones by 13% in the median and were mostly too high, most of all in the magnets Fe and FeSn, at 1.7 and 2.6 times the measured."}, "notes": ["BoltzTraP2 interpolated the bands from 1356 irreducible k-points. The sums over the Fermi surface are at 300 K, without spin–orbit coupling, averaged over magnetic domains. The plasma frequency is Drude's, unscreened. All electrons are taken to have one mean free path λ, which isn't calculated. Correlations that make electrons heavier are left out.", "These are the figures of the magnetic order that is given, and can change much with that order.", "The remaining notes are on the crystal's structure and ground state.", "r²SCAN can give a metal moments that are too large, or that the real one lacks, and can choose the wrong order."], "caution": "The crystal's structure or ground state is in some doubt; see the notes after the results.", "structure": {"cell": {"a": 2.822, "c": 10.916}, "sites": [["V", "1a", 0, 0, 0], ["Pd", "2g", 0, 0, 0.3521], ["Pd", "2h", 0.5, 0.5, 0.1633], ["Al", "1d", 0.5, 0.5, 0.5]], "relaxed_in": "r²SCAN", "starting_structure": "a calculated one from the Alexandria database"}, "values": {"plasma_frequency_eV": 4.39, "rms_fermi_velocity_1e5_m_per_s": 4.05, "resistivity_times_mean_free_path_1e-16_ohm_m2": 11.8, "lowest_plasma_frequency_eV": 3.22, "highest_plasma_frequency_eV": 4.87, "resistivity_times_mean_free_path_along_best_axis_1e-16_ohm_m2": 9.61, "resistivity_times_mean_free_path_along_worst_axis_1e-16_ohm_m2": 21.7}, "ground_state": {"method": "r²SCAN", "program": "dft", "energy_above_hull_meV_per_atom": 47, "magnetic_order": "antiferromagnetic"}, "notes_on_the_results": {"notes": ["The plasma frequency is 4.87 eV in the ab plane and 3.22 along c, with a root mean square of 4.39. On their own k-mesh, these sums have 0.65 states per eV and atom at the Fermi level.", "The resistivity times λ is 9.61 × 10⁻¹⁶ Ω m² in the ab plane and 21.7 along c, with a harmonic mean of 11.8.", "The remaining notes are on the crystal's structure and ground state.", "In its magnetic order, a distortion strains the crystal by up to 0.3%, which is averaged out in the structure that is given."]}, "run_times": {"this_property": ["r²SCAN single point with band energies, 11 runs (12 atoms, 486 k-points, spin-polarised): from 18 s (bands at 90 k-points) to 73 s (bands at 320 k-points) on 16 vCPUs, summing to 6.8 min.", "BoltzTraP2, band interpolation and Boltzmann transport, 4 runs (12 atoms, 24 bands): from 10 s (90 irreducible k-points) to 24 s (1,356 irreducible k-points) on 4 vCPUs (AMD EPYC), summing to 64 s.", "Together these used 1.9 vCPU-hours."]}}